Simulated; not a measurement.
{"formula": "MgAl2O4", "space_group": "Fd-3m", "property": "the electronic and static permittivities, Born charges and optical vibrations at Γ", "method": {"name": "the dielectric response, starting from the crystal as relaxed in r²SCAN+D4", "program": "our DFT code", "run_in": "r²SCAN+D4", "as_run": ["Our DFT code calculated the response to a field by perturbation theory in r²SCAN, and the vibrations at Γ from displacements in r²SCAN+D4, for the relaxed crystal."], "by_quantity": ["birefringence: r²SCAN, of the electrons alone, at long wavelengths; in size", "electronic permittivity: r²SCAN", "refractive index: r²SCAN, of the electrons alone, at long wavelengths"], "in_general": "Perturbation theory gives the electronic permittivity and, except in most magnets, the Born charges. Where it can't take the ground state's functional, another stands in. Harmonic vibrations give the ions' part. Against measurements, r²SCAN's electronic permittivity was typically 5% off (HSE06's 2%), at worst 31% high or 66% low, and the top frequency 3%. Across 120 crystals, r²SCAN's static permittivity was typically 4% off below 20, and 21% above. Our DFT code gives the electrons' response and force constants. A repeat uses VASP. Our own scripts take slopes where runs give only forces or Berry phases, impose symmetry and sum rules, find the modes, and apply Gonze and Lee's formulas."}, "notes": ["Our DFT code calculated the response to a field by perturbation theory in r²SCAN, and the vibrations at Γ from displacements in r²SCAN+D4, for the relaxed crystal."], "structure": {"origin_choice": 2, "cell": {"a": 8.064}, "sites": [["Mg", "8a", 0.125, 0.125, 0.125], ["Al", "16d", 0.5, 0.5, 0.5], ["O", "32e", 0.2635, 0.2635, 0.2635]], "relaxed_in": "r²SCAN+D4", "starting_structure": "a measured one from the Crystallography Open Database"}, "values": {"electronic_permittivity": "2.9 (in r²SCAN)", "static_permittivity": 7.8, "refractive_index": "1.702 (in r²SCAN)", "birefringence": "0 (in r²SCAN)", "lowest_optical_vibration_at_Γ_in_cm⁻¹": 266, "highest_vibration_at_Γ_without_the_longitudinal_shift_in_cm⁻¹": 776, "highest_vibration_at_Γ_with_the_longitudinal_shift_in_cm⁻¹": 861}, "notes_on_the_results": {"notes": ["Electronic permittivity ε∞, with the ions held: 2.90. Well below the gap and above the vibrations, the mean gives a refractive index of 1.702.", "Born charges in e, as means over directions: Mg +2.03, Al +2.79 (principal values +2.52, +2.52 and +3.34), O −1.90.", "Static permittivity, with the ions free and the cell held: 7.83. Of the 4.93 that the ions add to the mean, 4.04 comes from the vibration at 484 cm⁻¹ (kinetic energy 52% Al and 43% O) and 0.57 from that at 683 cm⁻¹ (62% O and 36% Al). The lowest vibration that adds 0.1 or more is at 311 cm⁻¹ (51% Mg, 26% Al and 23% O), and adds 0.28. The polar vibrations' mean frequency, weighted by what each adds and taken over inverse squares, is 479 cm⁻¹.", "Optical vibrations at Γ, without the longitudinal shift, in cm⁻¹: 266 (×3), 311* (×3), 317 (×3), 349 (×3), 400 (×2), 413 (×2), 465 (×3), 484* (×3), 566 (×3), 588* (×3), 609 (×2), 668, 677 (×3), 683* (×3), 760, 776. Those marked * are infrared-active. The lowest one's kinetic energy is 80% Al and 20% O, and the highest one's 100% O. With the field that a long polar wave brings, the highest frequency in any direction is 861 cm⁻¹, and that vibration's kinetic energy is 56% O and 36% Al."]}, "run_times": {"this_calculation": ["Our DFT code, r²SCAN+D4 finite-difference Γ-point phonons with their ground state (14 atoms, 4×4×4 k-mesh): 81 s on 4 vCPUs (Intel Xeon).", "Our DFT code, r²SCAN DFPT permittivity and Born charges with their ground state (14 atoms, 4×4×4 k-mesh, 4×4×4 k-mesh for the field's response in a reduced basis): 69 s on 4 vCPUs (Intel Xeon).", "Together these used 10 vCPU-minutes."]}}